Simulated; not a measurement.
{"formula": "Cr4GaAlC2", "space_group": "P-6m2", "property": "magnetic moments under pressure", "method": {"name": "r²SCAN, from cells of slightly less and more volume with the shape and atoms relaxed, at 0 K", "program": "dft", "known_error": "In our tests of r²SCAN on three strongly magnetic metals, the net moment's fall with pressure was within 12% of the measured one in two of them, but three times too small in YFe₂, and in 29 crystals whose d ln m/d ln V was 1 or more, another meta-GGA found no magnetic order in half, and typically differed by a factor of two in the rest."}, "notes": ["r²SCAN can give V, Cr or Mn moments that are too large, or that the real metal lacks, and may then make it far too soft. In one test, on ten metals in which a third or more of the atoms were of those elements and had at least 1 μB, three bulk moduli were 24 to 43% below the measured ones, and the rest within 18%.", "The remaining notes are on the crystal's structure and ground state.", "r²SCAN puts the magnetic metals Cr, Fe and Co too low in energy beside many of their compounds, so one that has been made can seem unstable, most of all where that element is among its competing phases.", "r²SCAN can give a metal moments that are too large, or that the real one lacks, and can choose the wrong order."], "caution": "The crystal's structure or ground state is in some doubt; see the notes after the results.", "structure": {"cell": {"a": 2.867, "c": 12.709}, "sites": [["Cr", "2g", 0, 0, 0.3348], ["Cr", "2h", "1/3", "2/3", 0.1628], ["Ga", "1a", 0, 0, 0], ["Al", "1d", "1/3", "2/3", 0.5], ["C", "2i", "2/3", "1/3", 0.2488]], "relaxed_in": "r²SCAN", "starting_structure": "a calculated one from the Materials Project"}, "values": {"log_moment_slope_with_log_volume": 1.88, "hydrostatic_bulk_modulus_GPa": 163}, "ground_state": {"method": "r²SCAN", "program": "dft", "energy_above_hull_meV_per_atom": 1, "magnetic_order": "antiferromagnetic"}, "notes_on_the_results": {"notes": ["With 2% less and more volume (steps of 0.02 in ln V), and the shape and atoms relaxed, in the same magnetic order, the pressure changes by +3.43 and −3.11 GPa, which is a bulk modulus of 163 GPa. Each 1% of volume changes a by 0.35% and c by 0.30%.", "The integral of the spin density's size, which is 0.94 μB per atom, changes by −3.77% when squeezed and by +3.77% when stretched, so d ln m/d ln V is 1.88.", "The remaining notes are on the crystal's structure and ground state.", "In its magnetic order, a distortion strains the crystal by up to 0.4% and shifts atoms by up to 0.04 Å, which is averaged out in the structure that is given."]}, "run_times": {"this_property": ["r²SCAN relaxation in a fixed cell, 6 runs (16 atoms, 504 k-points, spin-polarised): from 29 s (1 step) to 91 s (6 steps) on 16 vCPUs (AMD EPYC), summing to 5.6 min."]}}